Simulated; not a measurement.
{"formula": "SrIrAs", "space_group": "P2_13", "property": "relaxed structure and formation energy", "method": {"name": "r²SCAN", "program": "our DFT code", "known_error": "On compounds other than oxides and halides in our tests, it missed measured formation enthalpies by 0.06 eV per atom and volumes by 1.6% on average. Its competing phases and elements may have used any of our builds. Put on one zero, their energies agreed within 0.13 meV per atom in nine of ten, but about one magnetic run in fifty ended in another state."}, "notes": ["A learned potential took the relaxation's first steps, and DFT finished it. No distortion of lower symmetry was looked for, except any that an order of spins or orbitals brings, so the crystal may be unstable against one.", "The values with spin–orbit coupling rest on a further run, with no atom moved. All the others leave it out. In our tests on six compounds, our DFT code and VASP differed by 0.01 eV per atom on average in the coupling's effect on the formation energy.", "The hull is built from a list of measured and predicted phases of these elements, in the same method. Most of those were relaxed by a learned potential and then loosely by DFT, which in a few left the potential's cell as it was.", "In our tests the cohesive energies of 22 transition metals missed by 0.4 eV per atom on average, and a compound carries its elements' errors in proportion.", "The states at the Fermi level are averaged over about 0.1 eV.", "The formation energy is relative to fcc Sr (ferromagnetic in r²SCAN, unlike the real metal; the moments lower that metal by about 8 meV per Sr atom), fcc Ir and black As (not its usual form).", "Our list of phases has no other structure of this formula, so none was compared."], "structure": {"cell": {"a": 6.541}, "sites": [["Sr", "4a", 0.1254, 0.1254, 0.1254], ["Ir", "4a", 0.8365, 0.8365, 0.8365], ["As", "4a", 0.4146, 0.4146, 0.4146]], "relaxed_in": "r²SCAN", "before_relaxation": {"source": "a calculated one, made by putting other elements into a structure from the Materials Project or the Crystallography Open Database and relaxing it with the learned potential PET-OMat", "space_group": "P2_13", "cell": {"a": 6.607}, "sites": [["Sr", "4a", 0.12, 0.12, 0.12], ["Ir", "4a", 0.8378, 0.8378, 0.8378], ["As", "4a", 0.4132, 0.4132, 0.4132]]}}, "values": {"formation_energy_eV_per_atom": -0.902, "energy_above_hull_meV_per_atom": 0, "cohesive_energy_eV_per_atom": 4.83, "band_gap_eV": 0.0, "states_at_fermi_level_per_eV_per_atom": 0.21, "unenhanced_sommerfeld_coefficient_mJ_per_K2_per_mol_of_atoms": 0.49, "density_g_per_cm3": 8.42, "volume_Å3_per_atom": 23.32, "magnetic_order": "none", "formation_energy_with_spin_orbit_eV_per_atom": -0.882, "band_gap_with_spin_orbit_eV": 0.0, "states_at_fermi_level_with_spin_orbit_per_eV_per_atom": 0.21, "dimensions_of_bonding": 3, "is_polar": false, "nearest_neighbours_Å": {"Ir–As": 2.37, "Sr–Ir": 3.27}, "neighbours": {"Sr": "4 Ir (1 at 3.27 and 3 at 3.33 Å), 4 As (1 at 3.28 and 3 at 3.32 Å) and 6 Sr at 4.01 Å [3 more As at 3.80 Å]", "Ir": "3 As at 2.37 Å and 4 Sr (1 at 3.27 and 3 at 3.33 Å) [IrAs₃ trigonal plane]", "As": "3 Ir at 2.37 Å and 4 Sr (1 at 3.28 and 3 at 3.32 Å)"}, "lowest_mixture_of_other_formulas": [{"formula": "Sr5As4", "space_group": "Cmce", "share_of_atoms": 0.5, "formation_energy_eV_per_atom": -1.346, "structure_is_by_analogy": true}, {"formula": "SrIr2As2", "space_group": "P3_221", "share_of_atoms": 0.278, "formation_energy_eV_per_atom": -0.725, "structure_is_by_analogy": true}, {"formula": "Ir", "share_of_atoms": 0.222}], "energy_above_that_mixture_meV_per_atom": -28}, "notes_on_the_results": {"notes": ["Through its 4 As, Sr shares edges with 3 Ir, and corners with 12 Sr (Sr–As–Sr 74 to 136°) and 6 Ir. Through its 3 As, Ir shares edges with 3 Sr, and corners with 6 Sr and 6 Ir (Ir–As–Ir 118°).", "The relaxed crystal is itself among the listed phases, one built by analogy with a form of SrIrP.", "No lower state came from starting with parallel spins.", "Its electrons could fill whole bands, but these overlap the next by at least 0.80 eV."]}, "run_times": {"relaxation_and_ground_state": ["Our DFT code, r²SCAN single point, 5 runs (12 atoms): from 13 s (32 k-points, spin-polarised) to 25 s (432 k-points) on 4 vCPUs (AMD EPYC), summing to 99 s.", "Our DFT code, r²SCAN relaxation (12 atoms, 128 k-points, 5 steps): 29 s on 4 vCPUs (AMD EPYC).", "Our DFT code, r²SCAN single point with band energies (12 atoms, 250 k-points, bands at 58 k-points): 13 s on 16 vCPUs (AMD EPYC).", "Our DFT code, r²SCAN single point with density of states (12 atoms, 5×5×5 k-mesh, 10×10×10 k-mesh for the density of states): 12 s on 16 vCPUs (AMD EPYC).", "Our DFT code, r²SCAN+SOC single point with density of states (12 atoms, 5×5×5 k-mesh, 10×10×10 k-mesh for the density of states): 20 s on 16 vCPUs (AMD EPYC).", "Together these used 21 vCPU-minutes."]}}